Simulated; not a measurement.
{"formula": "MgMoRu2", "space_group": "P4/mmm", "property": "Bader charges", "method": {"name": "r²SCAN, with Bader's analysis of the density", "program": "our DFT code", "known_error": "In our tests on over 100 crystals, our DFT code's and VASP's mean charges of an element differed by 0.01 e in the median, and by about 0.3 e at most, in perchlorates, where our DFT code's match a calculation with all the electrons."}, "notes": ["A Bader charge is not an oxidation state: in a salt it's usually smaller, and in an alloy it also counts how the atoms share the space.", "Our own script averages the atoms' charges, and gives any maximum of the density on a bond between two like atoms of a non-metal or metalloid to those atoms.", "Electrons between the atoms, as in an electride, count as an atom's unless the density has a maximum there."], "structure": {"cell": {"a": 3.074, "c": 6.27}, "sites": [["Mg", "1a", 0, 0, 0], ["Mo", "1b", 0, 0, 0.5], ["Ru", "2h", 0.5, 0.5, 0.2644]], "relaxed_in": "r²SCAN", "starting_structure": "a calculated one from the Alexandria database"}, "values": {"mean_charges_e": {"Mg": 1.58, "Mo": 0.78, "Ru": -1.18}, "mean_basin_volumes_Å3": {"Mg": 5.1, "Mo": 13.2, "Ru": 20.4}}, "ground_state": {"method": "r²SCAN", "program": "our DFT code", "energy_above_hull_meV_per_atom": 32, "magnetic_order": "none"}, "notes_on_the_results": {"notes": ["The remaining notes are on the crystal's structure and ground state.", "The crystal lies 32 meV per atom above another structure of this formula, one built by analogy with a form of MgWRu₂, in space group Fm-3m."]}, "run_times": {"this_property": ["Our DFT code, r²SCAN single point with Bader charges (4 atoms, 3,388 k-points): 13 s on 4 vCPUs (AMD EPYC)."]}}